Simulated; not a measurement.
{"formula": "Ga2Al3O8", "space_group": "C2/m", "property": "electric field gradients and quadrupole couplings", "method": {"name": "r²SCAN", "program": "dft", "known_error": "In our tests on 74 crystals, none a known magnet or with a U, 83 quadrupole couplings lay typically 10% from the measured ones, but small ones can be far off, and in four salts with nearly degenerate d orbitals Fe's Mössbauer splittings were mostly 1.6 to 3 times too large."}, "notes": ["The gradients are for atoms at rest. Vzz is the tensor's principal value of largest size. A coupling is the size of eQVzz/h, for the isotope's tabulated quadrupole moment Q (Stone, IAEA, INDC(NDS)-0833, 2021). A site's number counts its element's sites in the structure's order.", "The gradients are those of the magnetic state, whose order, uneven filling of the orbitals or slight distortion can give a site a gradient or an asymmetry that the structure's symmetry forbids. Where it makes a site's atoms differ, the largest is given. An NQR line leaves out the hyperfine field of that order, which would split it.", "The remaining notes are on the crystal's structure and ground state.", "Without a U, r²SCAN can turn an insulating oxide or halide with moments into a metal.", "r²SCAN can give a metal moments that are too large, or that the real one lacks, and can choose the wrong order."], "caution": "Some of these results are doubtful; see the notes after them.", "structure": {"cell": {"a": 9.738, "b": 5.708, "c": 4.899, "beta": 111.75}, "sites": [["Ga", "4i", 0.3152, 0, 0.8567], ["Al", "2a", 0, 0, 0], ["Al", "4h", 0, 0.2595, 0.5], ["O", "4i", 0.1103, 0, 0.7439], ["O", "4i", 0.3874, 0, 0.2647], ["O", "8j", 0.1095, 0.2364, 0.2554]], "relaxed_in": "r²SCAN", "starting_structure": "a calculated one from the Alexandria database"}, "values": {"sites": {"Ga": {"Vzz_1e21_V_per_m2": 1.96, "asymmetry": 0.41, "isotope": "69Ga", "quadrupole_coupling_size_MHz": 8.12, "highest_NQR_line_MHz": 4.17}, "Al1": {"Vzz_1e21_V_per_m2": 1.53, "asymmetry": 0.51, "Vzz_axis": "at 86° to its shortest bond (to O)", "isotope": "27Al", "quadrupole_coupling_size_MHz": 5.43, "highest_NQR_line_MHz": 1.56}, "Al2": {"Vzz_1e21_V_per_m2": -0.86, "asymmetry": 0.72, "Vzz_axis": "at 78° to its shortest bond (to O)", "isotope": "27Al", "quadrupole_coupling_size_MHz": 3.03, "highest_NQR_line_MHz": 0.84}, "O1": {"Vzz_1e21_V_per_m2": 5.15, "asymmetry": 0.28, "isotope": "17O", "quadrupole_coupling_size_MHz": 3.19, "highest_NQR_line_MHz": 0.942}, "O2": {"Vzz_1e21_V_per_m2": 5.17, "asymmetry": 0.29, "isotope": "17O", "quadrupole_coupling_size_MHz": 3.2, "highest_NQR_line_MHz": 0.945}, "O3": {"Vzz_1e21_V_per_m2": 4.7, "asymmetry": 0.29, "isotope": "17O", "quadrupole_coupling_size_MHz": 2.91, "highest_NQR_line_MHz": 0.858}}}, "ground_state": {"method": "r²SCAN", "program": "dft", "energy_above_hull_meV_per_atom": 94, "magnetic_order": "ferromagnetic"}, "notes_on_the_results": {"notes": ["By Löwdin's projections, Al1's p orbital along the axis of Vzz holds 0.40 electrons, and the two across it 0.42 each on average; Al2's p orbital along the axis of Vzz holds 0.42 electrons, and the two across it 0.41 each on average. These counts move charge from anions to cations, so they compare only between sites with like neighbours, and to about 0.03 electron. In our tests an imbalance of under 0.2 electron followed the gradient poorly.", "At Ga, O1, O2 and O3, a coarser mesh of k-points may change the gradient by up to a quarter, or by 0.04 × 10²¹ V/m² where it is small."]}, "run_times": {"this_property": ["r²SCAN single point with electric field gradients, 2 runs (13 atoms, spin-polarised): 29 s (750 k-points) and 55 s (1,573 k-points) on 16 vCPUs (AMD EPYC).", "r²SCAN single point (13 atoms, 750 k-points, spin-polarised): 36 s on 16 vCPUs (AMD EPYC).", "Together these used 32 vCPU-minutes."]}}